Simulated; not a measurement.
{"formula": "Cr2MoO8", "space_group": "Cm", "property": "magnetic ordering temperature, exchange couplings and magnons", "method": {"name": "r²SCAN+U+rVV10 (U = 1 eV on Cr and 2.7 eV on Mo) fit to collinear orders' energies, with a classical Monte Carlo", "program": "The DFT code and UppASD 6.0.2", "known_error": "On oxides and fluorides with a U it was mostly too low, and came within a quarter of the measured ordering temperature for 7 of 9 in our first test but only 1 of 11 in a second, where it gave 0.1 to 2 times the measured one, and it was far too high for a ferromagnetic iodide."}, "notes": ["The couplings are from the energies of collinear orders, with the relaxed crystal held. 20 runs were made, in cells of up to 22 atoms. The k-meshes have 30 to 60 points.", "The Curie–Weiss temperature is much rougher than an ordering temperature, and can have the wrong sign where couplings compete.", "With the same couplings, quantum spins S would have mean-field and Curie–Weiss temperatures (S + 1)/S times as large as these classical ones.", "With a U the couplings and magnons may still be too strong. Classical spins order too low, which can hide that in the temperature.", "An element's sites are numbered as they come in the structure.", "The remaining notes are on the crystal's structure and ground state.", "In our tests on oxides, the gap in r²SCAN with a U missed measured ones by 0.5 eV on average, and was about as often too wide as too narrow.", "r²SCAN+U+rVV10 can choose the wrong magnetic order, or give one to a crystal that really has none."], "caution": "Some of these results are doubtful; see the notes after them.", "structure": {"cell": {"a": 18.214, "b": 3.637, "c": 4.377, "beta": 91.38}, "sites": [["Cr", "2a", 0, 0, 0], ["Cr", "2a", 0.3846, 0, 0.753], ["Mo", "2a", 0.1914, 0, 0.7926], ["O", "2a", 0.0028, 0, 0.3536], ["O", "2a", 0.0897, 0, 0.8667], ["O", "2a", 0.1907, 0, 0.407], ["O", "2a", 0.294, 0, 0.8784], ["O", "2a", 0.3827, 0, 0.3996], ["O", "2a", 0.4835, 0, 0.8944], ["O", "2a", 0.6919, 0, 0.9004], ["O", "2a", 0.901, 0, 0.8605]], "relaxed_in": "r²SCAN+U+rVV10 (U = 1 eV on Cr and 2.7 eV on Mo)", "starting_structure": "a calculated one from the Alexandria database"}, "values": {"neel_temperature_K": null}, "ground_state": {"method": "r²SCAN+U+rVV10", "program": "dft", "energy_above_hull_meV_per_atom": 97, "magnetic_order": "antiferromagnetic"}, "notes_on_the_results": {"notes": ["The fit is too poor for any of the figures below to be given as a value. Such a misfit comes from couplings of more than two spins, from orbitals that are filled differently in different orders, or from longer couplings than could be fitted.", "They are fitted to E = −Σ J e·e over pairs of unit vectors, so a positive J favours parallel spins. There are 8 couplings, out to 7.1 Å, which take in those of longer bonds. Of the couplings, 5 are too small to tell from none, and taken as none. The fit has no separate term for 4 bonds within that reach, the shortest at 5.69 Å, so their couplings are either missing or taken in by others. The fit misses the energies by 3.9 meV per spin, where those energies span 22 meV per spin. The spins are Cr1 1.0 and Cr2 1.0 μB, by the orders' net moments.", "The chief couplings in meV, each with the first atom's number of such neighbours and how their spins lie: Cr1–Cr2 +5.63 (2 at 2.96 Å, parallel), −5.93 (1 at 7.11 Å, opposed); Cr2–Cr2 +6.81 (2 at 3.64 Å, parallel).", "All of one atom's couplings add up to: Cr1 +17.2, Cr2 +30.8 meV. In such a sum each counts as positive where it favours this order. In the model, parallel spins lie 5.9 meV per spin above this order, with the structure held.", "In the model this order is stable against every small turn, so no spiral, canting or other order lies lower.", "In a classical Monte Carlo (UppASD) it orders at 39 K, against 98 K in mean field. In one direction its order has next to no stiffness, since its layers or chains are hardly coupled or since couplings cancel, and a lone layer or chain of such spins never quite orders. So the Monte Carlo's figure is only an estimate: the temperature at which the order spreads across the finite sample that was simulated, or across one of its layers. Whether and where the real crystal orders would depend on its anisotropy and on quantum fluctuations, which are left out. The Curie–Weiss temperature is +47 K for these classical spins.", "Magnons, by UppASD's linear spin-wave theory without anisotropy: their band is 88 meV wide, and long waves travel at 13 km/s in the fastest direction. The long waves' speed in the slowest direction couldn't be settled."]}, "run_times": {"this_property": ["r²SCAN+U+rVV10 single point, 18 runs (22 atoms, spin-polarised): from 11 s (30 k-points) to 18 s (36 k-points) on 16 vCPUs (AMD EPYC), summing to 4.3 min.", "r²SCAN+U+rVV10 single point, 2 runs (11 atoms, 60 k-points, spin-polarised): 17 to 18 s each on 4 vCPUs (AMD EPYC).", "UppASD, classical Heisenberg Monte Carlo temperature scan with the model's ground state and spin waves (4 spins and 8 couplings per cell, supercells of some thousands of spins): 39 s on 16 vCPUs (Intel Xeon).", "Together these used 82 vCPU-minutes."]}}